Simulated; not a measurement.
{"formula": "Cu11V6O26", "space_group": "P-1", "property": "surface energy and band edges", "of": {"face": "(1 -1 0)", "termination": "O, with half a plane of O at 0.27 Å, half a plane of O at 1.06 Å and CuV2O at 1.62 Å beneath it as cut"}, "method": {"name": "r²SCAN on a slab", "program": "dft"}, "notes": ["The cut isn't flat, but goes round some atoms.", "The cut breaks 16.5 Cu–O (1.89 to 2.41 Å) bonds per nm², for the two new faces together.", "The slab is bare and stoichiometric. A learned potential (PET-OMat) chose its cut and starting positions, from which r²SCAN relaxed it, with its middle held.", "The remaining notes are on the crystal's structure and ground state.", "r²SCAN can choose the wrong magnetic order, or give one to a crystal that really has none."], "caution": "Some of these results are doubtful; see the notes after them.", "values": {"surface_energy_J_per_m2": null, "ionisation_energy_eV": null, "electron_affinity_eV": null}, "structure": {"cell": {"a": 8.046, "b": 8.13, "c": 8.207, "alpha": 106.15, "beta": 107.29, "gamma": 90.99}, "sites": [["Cu", "1a", 0, 0, 0], ["Cu", "2i", 0.1327, 0.7889, 0.257], ["Cu", "2i", 0.1365, 0.3759, 0.1444], ["Cu", "2i", 0.2792, 0.5796, 0.5095], ["Cu", "2i", 0.2796, 0.1625, 0.8571], ["Cu", "2i", 0.4962, 0.295, 0.6623], ["V", "2i", 0.0776, 0.191, 0.4386], ["V", "2i", 0.267, 0.5884, 0.9361], ["V", "2i", 0.4327, 0.0946, 0.2455], ["O", "2i", 0.0251, 1.0041, 0.2495], ["O", "2i", 0.0901, 0.7869, 0.4778], ["O", "2i", 0.1109, 0.3687, 0.3704], ["O", "2i", 0.114, 0.7273, 0.9934], ["O", "2i", 0.1808, 0.38, 0.9272], ["O", "2i", 0.2405, 0.1223, 0.073], ["O", "2i", 0.2604, 0.1853, 0.6113], ["O", "2i", 0.2686, 0.5963, 0.2789], ["O", "2i", 0.2838, 0.5728, 0.7359], ["O", "2i", 0.3755, 0.946, 0.3248], ["O", "2i", 0.3925, 0.9595, 0.8196], ["O", "2i", 0.4681, 0.6657, 0.0885], ["O", "2i", 0.49, 0.29, 0.4232]], "relaxed_in": "r²SCAN", "starting_structure": "a measured one from the Crystallography Open Database", "slab": {"atoms": 258, "thickness_A": 17.3, "surface_cell": {"a": 10.93, "b": 16.41, "gamma": 71.0}}}, "ground_state": {"method": "r²SCAN", "program": "dft", "energy_above_hull_meV_per_atom": 10, "magnetic_order": "antiferromagnetic"}, "notes_on_the_results": {"notes": ["The slab, or the cell that it's set against, may not have kept the crystal's state of spins and orbitals, since the slab has under a quarter of that cell's gap. So its figures are unreliable, and none is given as a value.", "The remaining notes are on the crystal's structure and ground state.", "In rougher runs, whose k-points may differ, another magnetic order has nearly the lowest one's energy, and a gap in r²SCAN that is about 0.3 eV narrower.", "Without a U, the gap in r²SCAN of a compound with moments on an open d shell can be several times too narrow."], "on_the_method": {"known_error": "None applies, since it gives no value."}}, "run_times": {"this_property": ["The learned potential PET-OMat, first guess at the structure, which DFT may not use (86 atoms): 21 s on 4 vCPUs (AMD EPYC).", "The learned potential PET-OMat, screening and relaxations of candidate slabs, 6 runs: from 8 s (at most 96 atoms) to 15 min (at most 194 atoms, 7 faces) on 16 vCPUs (Intel Xeon), summing to 31 min.", "r²SCAN relaxation in a fixed cell, 2 runs (172 atoms, spin-polarised, cell with vacuum): 5.7 min (2 k-points, 7 steps) and 21 min (4 k-points, 8 steps) on 16 vCPUs (AMD EPYC).", "r²SCAN relaxation in a fixed cell, 2 runs (258 atoms, 6 k-points, spin-polarised, cell with vacuum, 7 steps): 10 to 18 min each on 32 vCPUs (AMD EPYC).", "r²SCAN single point, 4 runs (spin-polarised): from 76 s (86 atoms, 24 k-points) to 5.2 min (172 atoms, 6 k-points, cell with vacuum) on 16 vCPUs (AMD EPYC), summing to 9.5 min.", "r²SCAN single point, 5 runs (spin-polarised, cell with vacuum): from 6.8 min (258 atoms, 6 k-points) to 17 min (258 atoms, 9 k-points) on 32 vCPUs (AMD EPYC), summing to 52 min.", "r²SCAN single point with band energies, 2 runs (258 atoms, bands at 14 k-points, spin-polarised, cell with vacuum): 13 min (6 k-points) and 25 min (9 k-points) on 32 vCPUs (AMD EPYC).", "r²SCAN single point with band energies, 2 runs (86 atoms, bands at 1 k-point, spin-polarised): 20 s (4 k-points) and 35 s (12 k-points) on 16 vCPUs (AMD EPYC).", "r²SCAN single point, out of memory, 2 runs (258 atoms, 28 k-points, spin-polarised, cell with vacuum): 21 to 24 s each on 16 vCPUs (AMD EPYC).", "HSE06 single point with band energies (86 atoms, 4 k-points, bands at 3 k-points, spin-polarised): 2.3 min on 32 vCPUs (AMD EPYC).", "Together these used 83 vCPU-hours.", "These runs were for 4 cuts of its faces together."]}}